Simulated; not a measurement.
{"formula": "CaIrGe", "space_group": "P4/nmm", "property": "relaxed structure and formation energy", "method": {"name": "r²SCAN", "program": "our DFT code", "known_error": "On alloys and other crystals with few anions or none in our tests, it missed measured formation enthalpies by 0.05 eV per atom and volumes by 1.5% on average. Its competing phases and elements may have used any of our builds. Put on one zero, their energies agreed within 0.13 meV per atom in nine of ten, but about one magnetic run in fifty ended in another state."}, "notes": ["A learned potential took the relaxation's first steps, and DFT finished it. No distortion of lower symmetry was looked for, except any that an order of spins or orbitals brings, so the crystal may be unstable against one.", "The values with spin–orbit coupling rest on a further run, with no atom moved. All the others leave it out. In our tests on six compounds, our DFT code and VASP differed by 0.01 eV per atom on average in the coupling's effect on the formation energy.", "The hull is built from a list of measured and predicted phases of these elements, in the same method. Most of those were relaxed by a learned potential and then loosely by DFT, which in a few left the potential's cell as it was.", "In our tests the cohesive energies of 22 transition metals missed by 0.4 eV per atom on average, and a compound carries its elements' errors in proportion.", "The states at the Fermi level are averaged over about 0.1 eV.", "The formation energy is relative to fcc Ca, fcc Ir and diamond Ge.", "Our list of phases has no other structure of this formula, so none was compared."], "structure": {"origin_choice": 2, "cell": {"a": 4.188, "c": 6.926}, "sites": [["Ca", "2c", 0.25, 0.25, 0.3227], ["Ir", "2a", 0.75, 0.25, 0], ["Ge", "2c", 0.25, 0.25, 0.7991]], "relaxed_in": "r²SCAN", "before_relaxation": {"source": "a calculated one from the Alexandria database", "space_group": "P4/nmm", "origin_choice": 2, "cell": {"a": 4.215, "c": 6.968}, "sites": [["Ca", "2c", 0.25, 0.25, 0.3239], ["Ir", "2a", 0.75, 0.25, 0], ["Ge", "2c", 0.25, 0.25, 0.7968]]}}, "values": {"formation_energy_eV_per_atom": -0.731, "energy_above_hull_meV_per_atom": 24, "cohesive_energy_eV_per_atom": 5.09, "band_gap_eV": 0.0, "states_at_fermi_level_per_eV_per_atom": 0.51, "unenhanced_sommerfeld_coefficient_mJ_per_K2_per_mol_of_atoms": 1.2, "density_g_per_cm3": 8.34, "volume_Å3_per_atom": 20.24, "magnetic_order": "none", "formation_energy_with_spin_orbit_eV_per_atom": -0.713, "band_gap_with_spin_orbit_eV": 0.0, "states_at_fermi_level_with_spin_orbit_per_eV_per_atom": 0.54, "dimensions_of_bonding": 3, "is_polar": false, "nearest_neighbours_Å": {"Ir–Ge": 2.51, "Ca–Ir": 3.06}, "neighbours": {"Ca": "4 Ir at 3.06 Å, 6 Ge (4 at 3.08, 1 at 3.30 and 1 at 3.63 Å) and 4 Ca at 3.85 Å", "Ir": "4 Ge at 2.51 Å, 4 Ir at 2.96 Å and 4 Ca at 3.06 Å", "Ge": "4 Ir at 2.51 Å and 5 Ca (4 at 3.08 and 1 at 3.30 Å) [1 more Ca at 3.63 Å]"}, "lowest_mixture_of_other_formulas": [{"formula": "Ca3Ir4Ge4", "space_group": "I-43m", "share_of_atoms": 0.611, "formation_energy_eV_per_atom": -0.747, "structure_is_from": "the Materials Project"}, {"formula": "Ca3Ir2Ge2", "space_group": "Pbcm", "share_of_atoms": 0.389, "formation_energy_eV_per_atom": -0.767, "structure_is_from": "Alexandria"}], "energy_above_that_mixture_meV_per_atom": 24}, "notes_on_the_results": {"notes": ["The relaxed crystal is itself among the listed phases, one from Alexandria.", "No lower state came from starting with parallel or opposed spins."]}, "run_times": {"relaxation_and_ground_state": ["The learned potential PET-MAD, first guess at the structure, which DFT may not use (6 atoms): 14 s on 4 vCPUs (AMD EPYC).", "Our DFT code, r²SCAN single point, 11 runs: from 6 s (6 atoms, 288 k-points, light settings) to 27 s (6 atoms, 720 k-points) on 4 vCPUs (Intel Xeon), summing to 3.1 min.", "Our DFT code, r²SCAN single point (12 atoms, 144 k-points, spin-polarised, light settings): 11 s on 16 vCPUs (AMD EPYC).", "Our DFT code, r²SCAN relaxation (6 atoms, 294 k-points, 6 steps): 23 s on 4 vCPUs (Intel Xeon).", "Our DFT code, r²SCAN relaxation (6 atoms, 720 k-points, 5 steps): 9 s on 16 vCPUs (AMD EPYC).", "Our DFT code, r²SCAN single point with band energies (6 atoms, 384 k-points, bands at 186 k-points): 15 s on 4 vCPUs (AMD EPYC).", "Our DFT code, r²SCAN single point with density of states (6 atoms, 245 k-points, 1,960-point k-mesh for the density of states): 10 s on 4 vCPUs (AMD EPYC).", "Our DFT code, r²SCAN+SOC single point with density of states (6 atoms, 245 k-points, 1,960-point k-mesh for the density of states): 16 s on 16 vCPUs (AMD EPYC).", "Together these used 26 vCPU-minutes."]}}